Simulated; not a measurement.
{"formula": "CaInSb", "space_group": "Cmcm", "property": "band gap", "method": {"name": "HSE06, without phonons or spin–orbit coupling, but for the values that name the coupling", "program": "dft", "known_error": "In our tests HSE06 closed several narrow gaps, of up to 0.3 eV, and an optical one of 0.75 eV. A zero can also be false where the real crystal has a lower symmetry."}, "structure": {"cell": {"a": 4.26, "b": 17.456, "c": 4.955}, "sites": [["Ca", "4c", 0, 0.1674, 0.25], ["In", "4c", 0, 0.9627, 0.25], ["Sb", "4c", 0, 0.349, 0.25]], "relaxed_in": "r²SCAN+rVV10", "starting_structure": "a calculated one from the Alexandria database"}, "values": {"band_gap_eV": 0.0, "band_gap_with_spin_orbit_eV": 0.0}, "ground_state": {"method": "r²SCAN+rVV10", "program": "dft", "energy_above_hull_meV_per_atom": 0, "band_gap_eV": 0.0, "band_gap_with_spin_orbit_eV": 0.0, "magnetic_order": "none"}, "notes_on_the_results": {"notes": ["The valence and conduction bands overlap, by at least 0.42 eV.", "When HSE06 is made self-consistent with spin–orbit coupling, any gap is still under 0.05 eV."]}, "run_times": {"this_property": ["HSE06 single point with band energies (6 atoms, 100 k-points, bands at 5 k-points): 71 s on 16 vCPUs (AMD EPYC).", "HSE06+SOC single point with band energies (6 atoms, 100 k-points, bands at 1 k-point): 8.8 min on 16 vCPUs (AMD EPYC).", "Together these used 2.7 vCPU-hours."]}}